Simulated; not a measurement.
{"formula": "MgTiPdPt", "space_group": "F-43m", "property": "relaxed structure and formation energy", "method": {"name": "r²SCAN", "program": "dft", "known_error": "On alloys and other crystals with few anions or none in our tests, it missed measured formation enthalpies by 0.05 eV per atom and volumes by 1.5% on average. Its competing phases and elements may have used any of our builds. Put on one zero, their energies agreed within 0.13 meV per atom in nine of ten, but about one magnetic run in fifty ended in another state."}, "notes": ["A learned potential took the relaxation's first steps, and DFT finished it. No distortion of lower symmetry was looked for, except any that an order of spins or orbitals brings, so the crystal may be unstable against one.", "The values with spin–orbit coupling rest on a further run, with no atom moved. All the others leave it out.", "The hull is built from a list of measured and predicted phases of these elements, in the same method. Most of those were relaxed by a learned potential and then loosely by DFT, which in a few left the potential's cell as it was.", "In our tests the cohesive energies of 22 transition metals missed by 0.4 eV per atom on average, and a compound carries its elements' errors in proportion.", "The states at the Fermi level are averaged over about 0.1 eV.", "Our list of phases has no other structure of this formula, so none was compared."], "values": {"formation_energy_eV_per_atom": -0.801, "energy_above_hull_meV_per_atom": 60, "cohesive_energy_eV_per_atom": 4.85, "band_gap_eV": 0.0, "states_at_fermi_level_per_eV_per_atom": 0.72, "unenhanced_sommerfeld_coefficient_mJ_per_K2_per_mol_of_atoms": 1.7, "density_g_per_cm3": 9.96, "volume_Å3_per_atom": 15.57, "magnetic_order": "none", "formation_energy_with_spin_orbit_eV_per_atom": -0.792, "band_gap_with_spin_orbit_eV": 0.0, "states_at_fermi_level_with_spin_orbit_per_eV_per_atom": 0.72, "dimensions_of_bonding": 3, "is_polar": false, "nearest_neighbours_Å": {"Mg–Pd": 2.72, "Mg–Pt": 2.72, "Ti–Pd": 2.72}, "neighbours": {"Mg": "4 Pd at 2.72 Å, 4 Pt at 2.72 Å and 6 Ti at 3.15 Å", "Ti": "4 Pd at 2.72 Å, 4 Pt at 2.72 Å and 6 Mg at 3.15 Å", "Pd": "4 Ti at 2.72 Å, 4 Mg at 2.72 Å and 6 Pt at 3.15 Å", "Pt": "4 Mg at 2.72 Å, 4 Ti at 2.72 Å and 6 Pd at 3.15 Å"}, "lowest_mixture_of_other_formulas": [{"formula": "MgPd", "space_group": "Pm-3m", "share_of_atoms": 0.5, "formation_energy_eV_per_atom": -0.717, "structure_is_from": "the Materials Project"}, {"formula": "TiPt", "space_group": "P2_1/m", "share_of_atoms": 0.5, "formation_energy_eV_per_atom": -1.005, "structure_is_by_analogy": true}], "energy_above_that_mixture_meV_per_atom": 60}, "structure": {"cell": {"a": 6.292}, "sites": [["Mg", "4a", 0, 0, 0], ["Ti", "4b", 0.5, 0.5, 0.5], ["Pd", "4c", 0.25, 0.25, 0.25], ["Pt", "4d", 0.75, 0.75, 0.75]], "relaxed_in": "r²SCAN", "before_relaxation": {"source": "a calculated one from the Alexandria database", "space_group": "F-43m", "cell": {"a": 6.335}, "sites": [["Mg", "4a", 0, 0, 0], ["Ti", "4b", 0.5, 0.5, 0.5], ["Pd", "4c", 0.25, 0.25, 0.25], ["Pt", "4d", 0.75, 0.75, 0.75]]}}, "notes_on_the_results": {"notes": ["The formation energy is relative to hcp Mg, ω-Ti (lower in r²SCAN than its usual form), fcc Pd (ferromagnetic in r²SCAN, unlike the real metal; the moments lower that metal by about 10 meV per Pd atom) and fcc Pt.", "No lower state came from starting with parallel or opposed spins."]}, "run_times": {"relaxation_and_ground_state": ["The learned potential PET-MAD, first guess at the structure, which DFT may not use (4 atoms): 11 s on 4 vCPUs (Intel Xeon).", "r²SCAN single point, 12 runs: from 4 s (4 atoms, 8×8×8 k-mesh, light settings) to 15 s (8 atoms, 256 k-points, spin-polarised, light settings) on 4 vCPUs (AMD EPYC), summing to 1.8 min.", "r²SCAN relaxation, 2 runs (4 atoms): 6 s (9×9×9 k-mesh, 5 steps) and 17 s (15×15×15 k-mesh, 4 steps) on 4 vCPUs (AMD EPYC).", "r²SCAN single point with band energies (4 atoms, 9×9×9 k-mesh, bands at 132 k-points): 10 s on 4 vCPUs (AMD EPYC).", "r²SCAN single point with density of states (4 atoms, 13×13×13 k-mesh): 8 s on 4 vCPUs (AMD EPYC).", "r²SCAN+SOC single point with density of states (4 atoms, 13×13×13 k-mesh): 10 s on 16 vCPUs (AMD EPYC).", "Together these used 13 vCPU-minutes."]}}